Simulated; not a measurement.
{"material": "amorphous Si₅₇P₂₇Ti₁₆ oxide", "family": "silicate glasses and oxynitrides", "design": {"base": "Si", "second": "P", "second_percent": 27, "third": "Ti", "third_percent": 16, "fourth": null, "fourth_percent": 0, "nitrogen": 0}, "nominal_atomic_percent": {"O": 68.1, "P": 8.61, "Si": 18.18, "Ti": 5.1}, "method": "One cell of this glass, which learned potentials quenched from the melt and DFT then relaxed. One cell's values scatter about the glass's. Springs kept the hot anions from pairing. So fast a quench leaves more disorder than a real glass has, and the composition may really crystallise or unmix. VASP then calculated the cells in r²SCAN+rVV10 at one k-point, without spin. A cell counts as relaxed if no force is over 0.15 eV/Å. A learned potential proposes how the ions follow a strain or a field, and directions in which it slides are pinned. That can leave one cell's modulus a fifth too high. The moduli are Voigt's averages, an upper bound. Neighbours are counted within 1.32 times the cation's usual distance to its three nearest anions, and their means are over the cations. The mean bond length averages each kind of bond's median. The formation energy is from the elements' crystals and molecules, whose runs had their own cutoff and k-meshes, with no correction. The electrons' responses are plain r²SCAN's. The spectrum is of independent electrons on a finer mesh, with the empty bands raised by HSE06's shift. Tauc's line is fitted where α is 30,000 to 200,000 per cm, and no gap is given where it ends well below the cells' lowest transitions. The index is at 633 nm, from ε∞ in a finite field, with that spectrum's dispersion.", "check_against_measurements": {"summary": "Against measurements on dense films and bulk glasses of oxides and oxynitrides, this method's mean error, and its root-mean-square error in a change, were: density 1% low and 5% (45 cases); Young's modulus 18% low and 21% (29 cases); index 1% high and 3% (34 cases); dielectric constant κ 3% low and 37% (76 cases); Tauc gap 13% low and 23% (31 cases, and 1 with no value). Over amorphous materials of all sorts, they were 1% high and 2% for 50 bond lengths, and 1% high and 13% for 53 coordination numbers. No formation energy or thermal conductivity was compared.", "properties": {"density": {"bar": "met", "least_change_taken_as_resolved": "12%"}, "Young's modulus": {"bar": "missed, with an error in a change of 21% (23% among films), against a bar of 11% and 64% for predicting no change", "least_change_taken_as_resolved": "26%"}, "refractive index": {"bar": "missed, with an error in a change of 4.1% among films, against a bar of 3.5% and 19% for predicting no change", "least_change_taken_as_resolved": "7%"}, "dielectric constant κ": {"bar": "missed, with an error in a change of 37% (45% among films), against a bar of 15% and 90% for predicting no change", "least_change_taken_as_resolved": "45%"}, "Tauc gap": {"bar": "missed, with an error in a change of 23%, against a bar of 9% and 39% for predicting no change", "least_change_taken_as_resolved": "26%"}, "mean bond length": {"bar": "missed, with an error in a change of 2.7% among films, against a bar of 2% and 22% for predicting no change", "least_change_taken_as_resolved": "4%"}, "mean coordination number": {"bar": "missed, with an error in a change of 13% (15% among films), against a bar of 10% and 69% for predicting no change", "least_change_taken_as_resolved": "17%"}}}, "atoms_in_the_cell": {"O": 71, "P": 10, "Si": 18, "Ti": 5}, "density_g_per_cm3": 2.333, "youngs_modulus_gpa": 54.373, "mean_coordination": 4.182, "mean_bond_length_angstrom": 1.645, "formation_energy_ev_per_atom": -2.792, "static_dielectric_constant": 4.701, "refractive_index": 1.546, "tauc_gap_ev": 5.079, "bulk_modulus_gpa": 34.01, "shear_modulus_gpa": 22.039, "electronic_dielectric_constant": 2.348, "hse06_gap_between_levels_at_gamma_ev": 4.463, "failures": [], "structure_from_the_learned_potential": {"cubic_cell_side_angstrom": 11.486, "positions_angstrom": {"O": [[4.854, 8.982, 10.626], [9.809, 10.175, 9.174], [1.693, 7.945, 1.079], [10.368, 9.858, 4.123], [2.053, 10.912, 8.022], [0.046, 2.721, 3.57], [9.291, 7.512, 4.725], [5.119, 5.687, 6.776], [2.646, 6.509, 6.654], [3.942, 11.392, 10.021], [5.708, 3.964, 4.97], [6.154, 4.213, 2.399], [5.937, 0.759, 4.987], [3.639, 5.242, 9.382], [6.182, 0.397, 2.337], [2.157, 0.858, 0.12], [1.653, 6.071, 2.662], [8.844, 0.7, 2.378], [11.347, 3.046, 8.946], [7.627, 2.6, 3.899], [7.399, 6.178, 8.736], [8.741, 2.411, 0.284], [7.839, 5.271, 4.216], [7.147, 8.672, 9.801], [9.927, 10.232, 6.524], [2.362, 5.663, 0.375], [11.266, 9.518, 11.393], [2.328, 9.645, 10.76], [9.545, 11.472, 11.418], [1.667, 4.058, 10.265], [7.04, 6.7, 1.987], [2.897, 9.067, 6.439], [0.76, 7.487, 10.158], [11.239, 7.653, 3.009], [6.837, 7.424, 5.422], [11.074, 8.221, 7.936], [5.54, 9.808, 5.5], [0.312, 0.151, 9.95], [3.486, 2.982, 11.389], [0.158, 5.728, 4.69], [6.789, 9.047, 0.743], [1.262, 0.716, 2.927], [4.297, 3.468, 7.008], [1.313, 10.917, 5.433], [2.158, 1.998, 8.919], [1.773, 4.162, 7.761], [1.585, 2.118, 5.916], [6.104, 6.88, 11.086], [10.05, 4.349, 10.908], [3.836, 11.48, 6.155], [8.647, 5.775, 6.568], [3.929, 7.025, 1.879], [6.25, 8.837, 3.281], [7.629, 4.582, 11.466], [4.181, 10.496, 1.127], [8.785, 8.657, 2.401], [1.728, 2.813, 1.631], [4.302, 7.618, 4.794], [9.371, 4.326, 1.859], [11.05, 5.616, 8.784], [11.061, 1.677, 1.255], [8.487, 8.438, 7.702], [4.726, 4.897, 0.108], [8.963, 4.011, 8.528], [10.35, 0.731, 5.146], [9.504, 7.364, 9.852], [8.237, 10.981, 4.784], [1.718, 7.76, 4.48], [4.157, 11.005, 3.724], [6.817, 3.928, 7.223], [3.859, 1.507, 1.874]], "P": [[9.716, 10.866, 5.124], [8.944, 3.973, 0.509], [6.199, 8.343, 10.981], [2.817, 1.993, 0.823], [5.484, 4.242, 6.462], [1.401, 3.313, 8.958], [2.554, 6.691, 1.503], [4.902, 11.175, 5.106], [0.755, 6.715, 3.815], [0.583, 1.973, 2.403]], "Si": [[10.328, 4.273, 9.319], [7.942, 4.985, 7.772], [3.851, 10.199, 11.062], [6.9, 4.039, 3.793], [2.903, 7.7, 5.618], [3.251, 4.626, 10.884], [1.123, 8.648, 11.22], [9.892, 8.396, 3.536], [9.858, 9.3, 7.822], [10.612, 10.721, 10.481], [8.153, 6.488, 5.208], [9.516, 1.174, 1.015], [8.11, 7.593, 9.031], [4.614, 0.093, 2.237], [2.429, 10.606, 6.502], [7.231, 8.252, 2.136], [11.003, 7.168, 9.185], [5.726, 8.351, 4.733]], "Ti": [[0.769, 1.176, 4.886], [3.368, 5.138, 7.615], [6.191, 5.365, 0.94], [7.464, 0.851, 3.588], [2.11, 0.287, 9.595]]}}, "structure_relaxed_by_dft": {"cubic_cell_side_angstrom": 11.596, "positions_angstrom": {"O": [[4.966, 9.098, 10.713], [9.918, 10.305, 9.21], [1.539, 7.966, 1.009], [10.407, 9.914, 4.204], [2.195, 11.093, 8.053], [0.078, 2.671, 3.628], [9.35, 7.547, 4.776], [5.207, 5.76, 6.894], [2.743, 6.628, 6.83], [3.964, 11.486, 10.121], [5.778, 4.002, 5.108], [6.166, 4.313, 2.492], [5.988, 0.718, 4.935], [3.716, 5.297, 9.551], [6.225, 0.392, 2.293], [2.168, 0.882, 0.081], [1.648, 6.201, 2.685], [8.887, 0.738, 2.308], [11.516, 3.157, 9.066], [7.633, 2.626, 3.896], [7.537, 6.204, 8.905], [8.959, 2.474, 0.238], [7.879, 5.307, 4.31], [7.259, 8.661, 10.009], [9.813, 10.318, 6.554], [2.388, 5.722, 0.424], [11.391, 9.631, 11.405], [2.393, 9.684, 10.864], [9.724, 0.04, 11.461], [1.716, 4.138, 10.399], [7.17, 6.708, 1.972], [2.921, 9.183, 6.467], [0.804, 7.64, 10.103], [11.364, 7.758, 3.125], [6.889, 7.491, 5.493], [11.096, 8.323, 7.921], [5.585, 9.886, 5.485], [0.375, 0.122, 9.953], [3.484, 3.025, 11.564], [0.159, 5.751, 4.692], [6.83, 9.069, 0.797], [1.281, 0.659, 2.999], [4.372, 3.553, 7.157], [1.317, 11.036, 5.491], [2.198, 2.079, 9.059], [1.86, 4.25, 7.899], [1.456, 2.085, 6.118], [6.056, 6.924, 11.255], [10.11, 4.482, 10.951], [3.882, 11.573, 6.089], [8.682, 5.87, 6.663], [3.841, 7.28, 1.846], [6.31, 8.812, 3.311], [7.692, 4.565, 11.594], [4.226, 10.571, 1.097], [8.869, 8.69, 2.449], [1.749, 2.757, 1.697], [4.338, 7.674, 4.875], [9.503, 4.413, 1.811], [11.166, 5.718, 8.827], [11.2, 1.633, 1.328], [8.502, 8.523, 7.839], [4.762, 4.917, 0.209], [9.111, 4.063, 8.559], [10.419, 0.673, 5.194], [9.654, 7.471, 9.931], [8.283, 11.112, 4.711], [1.739, 7.761, 4.603], [4.226, 11.047, 3.682], [6.889, 3.996, 7.352], [3.872, 1.458, 1.856]], "P": [[9.729, 10.951, 5.148], [9.067, 4.037, 0.472], [6.246, 8.376, 11.138], [2.824, 1.985, 0.831], [5.558, 4.311, 6.592], [1.46, 3.401, 9.089], [2.5, 6.819, 1.495], [4.959, 11.244, 5.061], [0.765, 6.778, 3.878], [0.616, 1.909, 2.469]], "Si": [[10.457, 4.371, 9.375], [8.038, 5.042, 7.876], [3.903, 10.267, 11.14], [6.922, 4.086, 3.877], [2.946, 7.774, 5.717], [3.294, 4.681, 11.061], [1.126, 8.74, 11.246], [9.97, 8.445, 3.605], [9.868, 9.405, 7.872], [10.752, 10.848, 10.504], [8.198, 6.545, 5.281], [9.656, 1.197, 0.983], [8.218, 7.645, 9.17], [4.659, 0.055, 2.201], [2.482, 10.734, 6.521], [7.317, 8.264, 2.17], [11.12, 7.283, 9.19], [5.77, 8.397, 4.778]], "Ti": [[0.719, 1.175, 4.99], [3.453, 5.235, 7.776], [6.282, 5.373, 0.965], [7.509, 0.878, 3.529], [2.168, 0.331, 9.642]]}}, "run_times": ["melt and quench on the learned potential PET-MAD-S 1.6 (with VASP's single points, to correct its pressure), 6 runs (97 to 104 atoms): 4,003 to 10,750 s each on 4 vCPUs (AMD EPYC, Intel Xeon).", "r²SCAN+rVV10 relaxation in VASP, 6 runs (97 to 104 atoms): 229 to 1,303 s each on 16 vCPUs (AMD EPYC, Intel Xeon).", "r²SCAN response to a field in VASP, 4 runs (97 to 104 atoms): 1,793 to 2,028 s each on 16 vCPUs (AMD EPYC).", "r²SCAN+rVV10 force constants in VASP, 4 runs (97 to 104 atoms): 531 to 813 s each on 16 vCPUs (AMD EPYC, Intel Xeon).", "r²SCAN+rVV10 elastic constants in VASP, 6 runs (97 to 104 atoms): 764 to 2,145 s each on 16 vCPUs (AMD EPYC, Intel Xeon).", "HSE06 levels in VASP, 4 runs (97 to 104 atoms): 189 to 265 s each on 16 vCPUs (AMD EPYC).", "r²SCAN optical spectrum in VASP, 4 runs (97 to 104 atoms): 701 to 993 s each on 16 vCPUs (AMD EPYC).", "r²SCAN response to a field in VASP (again, by damped steps, as the Born charges had missed their sum rule), 3 runs (97 to 104 atoms): 1,329 to 1,448 s each on 16 vCPUs (Intel Xeon)."]}